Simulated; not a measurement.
{"series": "Guests in place of Al at 0.0 and 4.2 Å in NiAl(110)", "what_changes": "the guest", "about": "These values are gathered from the members' own records, and the series may have further members that aren't given here. A pair of members is compared in the methods that have both. The methods disagree on it if two put it in opposite orders, each by more than any stated margin, and it's otherwise too close to tell if one is within that margin. Signs are counted likewise. A percentage is null where the mean size is within the margin. Agreement between methods doesn't show that they're right.", "quantities": [{"quantity": "the formation energy at the inner site, in eV", "methods_and_checks": ["Plane-wave PAW DFT in VASP 6.6.1, with its usual datasets at 450 eV. rev-vdW-DF2 made the structures, from the proposals of the learned potential PET-MAD. RPBE, BEEF-vdW and r²SCAN+rVV10 are single points on those, with all lengths scaled to each one's own lattice. The face is an ideal one, in a small cell with no other defect, and energies are electronic unless they say otherwise. The outer site is that element's outermost, and the inner one the deepest that was calculated on the same sublattice, each with its depth under the face's outermost atoms. B, C, N, O, P, S, the halogens, Ga, As, In and Sb are counted from their hydrides less H2, H from H2, Mn from its free atom, and the rest from their solids. Our check against measurements, mostly quoted ones, had only lone atoms in pure metals, with no halogen and only two on a lattice site. It added the interstitials' zero-point energies. For the deepest H's energy against the enthalpy of solution in the bulk, in 14 cases (H), rev-vdW-DF2 was off by a mean 0.11 eV (24% of their mean size), and by 21% in the changes between them, which met our mark. The first figure is 42% in RPBE, 52% in BEEF-vdW and 23% in r²SCAN+rVV10. For the face's state against the deepest, beside the enthalpy of segregation, in 15 cases (C, S, Si and H), rev-vdW-DF2 was off by a mean 0.29 eV (23% of their mean size), and by 56% in the changes between them, which missed our mark. The first figure is 25% in RPBE, 25% in BEEF-vdW and 30% in r²SCAN+rVV10. Those on a lattice site were off by 0.70 eV (50%) and 0.75 eV (79%), against measurements that we had marked beforehand as weak."], "members": [{"member": "H", "note": "At 0.0 Å the guest lies 2.4 Å off the site, at the side of the vacancy, whose own cost these energies include. At 4.2 Å the guest lies 1.2 Å off the site, at the side of the vacancy, whose own cost these energies include.", "rev-vdW-DF2": 2.57, "RPBE": 2.59, "BEEF-vdW": 2.75, "r²SCAN+rVV10": 2.8}, {"member": "B", "rev-vdW-DF2": 1.03, "RPBE": 1.31, "BEEF-vdW": 1.31, "r²SCAN+rVV10": 1.25}, {"member": "C", "note": "At 0.0 Å the guest lies 1.0 Å off the site, beside or over the vacancy, rather than in it. At 4.2 Å the guest lies 1.1 Å off the site, beside or over the vacancy, rather than in it. The state at 2.1 Å isn't the lowest that was found. A structure with one of the film's atoms moved by over 1.5 Å lies 0.48 eV lower, in rev-vdW-DF2 on the structures' mesh, and such structures weren't sought for themselves. The state at 4.2 Å isn't the lowest that was found. A structure with one of the film's atoms moved by over 1.5 Å lies 0.47 eV lower, in rev-vdW-DF2 on the structures' mesh, and such structures weren't sought for themselves.", "rev-vdW-DF2": 5.24, "RPBE": 5.54, "BEEF-vdW": 5.48, "r²SCAN+rVV10": 5.77}, {"member": "N", "note": "At 0.0 Å the guest lies 2.3 Å off the site, beside or over the vacancy, rather than in it. At 4.2 Å the guest lies 2.1 Å off the site, beside or over the vacancy, rather than in it. The state at 2.1 Å isn't the lowest that was found. A structure with the guest over 2.4 Å from the site lies 0.81 eV lower, in rev-vdW-DF2 on the structures' mesh, and such structures weren't sought for themselves.", "rev-vdW-DF2": 4.18, "RPBE": 4.58, "BEEF-vdW": 4.44, "r²SCAN+rVV10": 4.73}, {"member": "O", "note": "At 4.2 Å the guest lies 1.3 Å off the site, beside or over the vacancy, rather than in it. The state at 2.1 Å isn't the lowest that was found.", "rev-vdW-DF2": 3.42, "RPBE": 3.81, "BEEF-vdW": 3.61, "r²SCAN+rVV10": 3.76}, {"member": "F", "note": "At 4.2 Å the guest lies 1.0 Å off the site, beside or over the vacancy, rather than in it. The state at 2.1 Å isn't the lowest that was found. A structure with one of the film's atoms moved by over 1.5 Å lies 3.20 eV lower, in rev-vdW-DF2 on the structures' mesh, and such structures weren't sought for themselves.", "rev-vdW-DF2": 3.42, "RPBE": 3.7, "BEEF-vdW": 3.5, "r²SCAN+rVV10": 3.75}, {"member": "Mg"}, {"member": "Si", "rev-vdW-DF2": 0.4}, {"member": "P"}, {"member": "S", "note": "At 0.0 Å the guest lies 1.1 Å off the site, beside or over the vacancy, rather than in it.", "rev-vdW-DF2": 2.26, "RPBE": 2.84, "BEEF-vdW": 2.57, "r²SCAN+rVV10": 2.81}, {"member": "Cl", "rev-vdW-DF2": 4.22, "RPBE": 4.82, "BEEF-vdW": 4.56, "r²SCAN+rVV10": 4.91}, {"member": "Sc"}, {"member": "Ti"}, {"member": "Ni", "rev-vdW-DF2": 1.08, "BEEF-vdW": 1.08, "r²SCAN+rVV10": 1.28}, {"member": "Cu", "rev-vdW-DF2": 1.08, "r²SCAN+rVV10": 1.2}, {"member": "Zn"}, {"member": "Ga"}, {"member": "Ge", "rev-vdW-DF2": 1.08, "BEEF-vdW": 1.13, "r²SCAN+rVV10": 1.1}, {"member": "As"}, {"member": "Br", "note": "At 0.0 Å the guest lies 2.3 Å off the site, beside or over the vacancy, rather than in it. The state at 0.0 Å isn't the lowest that was found. A structure with the guest over 2.4 Å from the site lies 0.20 eV lower, in rev-vdW-DF2 on the structures' mesh, and such structures weren't sought for themselves.", "rev-vdW-DF2": 4.16, "RPBE": 4.77, "BEEF-vdW": 4.53, "r²SCAN+rVV10": 4.95}, {"member": "Zr", "rev-vdW-DF2": 1.0, "BEEF-vdW": 1.06, "r²SCAN+rVV10": 1.25}, {"member": "Nb", "rev-vdW-DF2": 1.5, "RPBE": 1.43, "BEEF-vdW": 1.54, "r²SCAN+rVV10": 1.65}, {"member": "Mo", "rev-vdW-DF2": 2.31, "RPBE": 2.23, "BEEF-vdW": 2.33, "r²SCAN+rVV10": 2.53}, {"member": "Ru", "rev-vdW-DF2": 2.05, "RPBE": 1.96, "BEEF-vdW": 1.99, "r²SCAN+rVV10": 2.27}, {"member": "Rh", "rev-vdW-DF2": 1.12, "BEEF-vdW": 1.1, "r²SCAN+rVV10": 1.32}, {"member": "Pd"}, {"member": "Ag", "rev-vdW-DF2": 1.64, "RPBE": 1.68, "BEEF-vdW": 1.8, "r²SCAN+rVV10": 1.91}, {"member": "In"}, {"member": "Sn", "rev-vdW-DF2": 1.59, "RPBE": 1.66, "BEEF-vdW": 1.68, "r²SCAN+rVV10": 1.69}, {"member": "Sb"}, {"member": "I", "note": "At 0.0 Å the guest lies 1.4 Å off the site, beside or over the vacancy, rather than in it. The state at 0.0 Å isn't the lowest that was found. A structure with the guest over 2.4 Å from the site lies 0.14 eV lower, in rev-vdW-DF2 on the structures' mesh, and such structures weren't sought for themselves.", "rev-vdW-DF2": 4.39, "RPBE": 4.98, "BEEF-vdW": 4.69, "r²SCAN+rVV10": 5.17}, {"member": "Hf", "r²SCAN+rVV10": 0.9}, {"member": "Ta", "RPBE": 1.28, "BEEF-vdW": 1.4, "r²SCAN+rVV10": 1.47}, {"member": "W", "rev-vdW-DF2": 2.38, "RPBE": 2.31, "BEEF-vdW": 2.44, "r²SCAN+rVV10": 2.59}, {"member": "Ir", "rev-vdW-DF2": 1.36, "RPBE": 1.3, "BEEF-vdW": 1.36, "r²SCAN+rVV10": 1.53}, {"member": "Pt"}]}, {"quantity": "the energy at the outer site over that at the inner, in eV", "methods_and_checks": ["Plane-wave PAW DFT in VASP 6.6.1, with its usual datasets at 450 eV. rev-vdW-DF2 made the structures, from the proposals of the learned potential PET-MAD. RPBE, BEEF-vdW and r²SCAN+rVV10 are single points on those, with all lengths scaled to each one's own lattice. The face is an ideal one, in a small cell with no other defect, and energies are electronic unless they say otherwise. The outer site is that element's outermost, and the inner one the deepest that was calculated on the same sublattice, each with its depth under the face's outermost atoms. B, C, N, O, P, S, the halogens, Ga, As, In and Sb are counted from their hydrides less H2, H from H2, Mn from its free atom, and the rest from their solids. Our check against measurements, mostly quoted ones, had only lone atoms in pure metals, with no halogen and only two on a lattice site. It added the interstitials' zero-point energies. For the deepest H's energy against the enthalpy of solution in the bulk, in 14 cases (H), rev-vdW-DF2 was off by a mean 0.11 eV (24% of their mean size), and by 21% in the changes between them, which met our mark. The first figure is 42% in RPBE, 52% in BEEF-vdW and 23% in r²SCAN+rVV10. For the face's state against the deepest, beside the enthalpy of segregation, in 15 cases (C, S, Si and H), rev-vdW-DF2 was off by a mean 0.29 eV (23% of their mean size), and by 56% in the changes between them, which missed our mark. The first figure is 25% in RPBE, 25% in BEEF-vdW and 30% in r²SCAN+rVV10. Those on a lattice site were off by 0.70 eV (50%) and 0.75 eV (79%), against measurements that we had marked beforehand as weak."], "members": [{"member": "H", "note": "At 0.0 Å the guest lies 2.4 Å off the site, at the side of the vacancy, whose own cost these energies include. At 4.2 Å the guest lies 1.2 Å off the site, at the side of the vacancy, whose own cost these energies include."}, {"member": "B", "rev-vdW-DF2": 0.05, "RPBE": -0.04, "BEEF-vdW": -0.05, "r²SCAN+rVV10": -0.04}, {"member": "C", "note": "At 0.0 Å the guest lies 1.0 Å off the site, beside or over the vacancy, rather than in it. At 4.2 Å the guest lies 1.1 Å off the site, beside or over the vacancy, rather than in it. The state at 2.1 Å isn't the lowest that was found. A structure with one of the film's atoms moved by over 1.5 Å lies 0.48 eV lower, in rev-vdW-DF2 on the structures' mesh, and such structures weren't sought for themselves. The state at 4.2 Å isn't the lowest that was found. A structure with one of the film's atoms moved by over 1.5 Å lies 0.47 eV lower, in rev-vdW-DF2 on the structures' mesh, and such structures weren't sought for themselves.", "rev-vdW-DF2": -0.7, "r²SCAN+rVV10": -0.83}, {"member": "N", "note": "At 0.0 Å the guest lies 2.3 Å off the site, beside or over the vacancy, rather than in it. At 4.2 Å the guest lies 2.1 Å off the site, beside or over the vacancy, rather than in it. The state at 2.1 Å isn't the lowest that was found. A structure with the guest over 2.4 Å from the site lies 0.81 eV lower, in rev-vdW-DF2 on the structures' mesh, and such structures weren't sought for themselves.", "rev-vdW-DF2": -1.41, "RPBE": -1.55, "BEEF-vdW": -1.57, "r²SCAN+rVV10": -1.58}, {"member": "Mg", "RPBE": -0.5, "BEEF-vdW": -0.53}, {"member": "Si", "rev-vdW-DF2": -0.23, "RPBE": -0.27, "BEEF-vdW": -0.26, "r²SCAN+rVV10": -0.27}, {"member": "P", "rev-vdW-DF2": -0.96, "RPBE": -1.03, "r²SCAN+rVV10": -1.11}, {"member": "S", "note": "At 0.0 Å the guest lies 1.1 Å off the site, beside or over the vacancy, rather than in it.", "rev-vdW-DF2": -1.72, "RPBE": -1.91, "BEEF-vdW": -1.94, "r²SCAN+rVV10": -2.09}, {"member": "Sc", "BEEF-vdW": -0.78, "r²SCAN+rVV10": -0.97}, {"member": "Ti", "RPBE": 0.07, "BEEF-vdW": 0.05, "r²SCAN+rVV10": 0.03}, {"member": "Ni", "RPBE": 0.34, "BEEF-vdW": 0.31}, {"member": "Cu", "rev-vdW-DF2": 0.25, "BEEF-vdW": 0.1, "r²SCAN+rVV10": 0.3}, {"member": "Zn", "rev-vdW-DF2": -0.1, "RPBE": -0.18, "BEEF-vdW": -0.22, "r²SCAN+rVV10": -0.06}, {"member": "Ga", "rev-vdW-DF2": -0.38, "RPBE": -0.44, "r²SCAN+rVV10": -0.35}, {"member": "Ge", "BEEF-vdW": -0.9, "r²SCAN+rVV10": -0.84}, {"member": "As", "rev-vdW-DF2": -1.45, "RPBE": -1.5, "BEEF-vdW": -1.53, "r²SCAN+rVV10": -1.62}, {"member": "Br", "note": "At 0.0 Å the guest lies 2.3 Å off the site, beside or over the vacancy, rather than in it. The state at 0.0 Å isn't the lowest that was found. A structure with the guest over 2.4 Å from the site lies 0.20 eV lower, in rev-vdW-DF2 on the structures' mesh, and such structures weren't sought for themselves.", "rev-vdW-DF2": -3.37, "RPBE": -3.73, "BEEF-vdW": -3.78, "r²SCAN+rVV10": -3.98}, {"member": "Zr", "RPBE": -0.78}, {"member": "Nb", "rev-vdW-DF2": -0.05, "RPBE": -0.1, "BEEF-vdW": -0.11, "r²SCAN+rVV10": -0.24}, {"member": "Mo", "rev-vdW-DF2": 0.14, "RPBE": 0.06, "BEEF-vdW": 0.05, "r²SCAN+rVV10": -0.01}, {"member": "Ru", "rev-vdW-DF2": 0.31, "RPBE": 0.16, "BEEF-vdW": 0.15, "r²SCAN+rVV10": 0.23}, {"member": "Rh", "rev-vdW-DF2": 0.34, "RPBE": 0.16, "BEEF-vdW": 0.14, "r²SCAN+rVV10": 0.29}, {"member": "Pd", "rev-vdW-DF2": 0.15, "RPBE": -0.03, "BEEF-vdW": -0.07, "r²SCAN+rVV10": 0.11}, {"member": "Ag", "rev-vdW-DF2": -0.35, "RPBE": -0.54, "BEEF-vdW": -0.59}, {"member": "In", "rev-vdW-DF2": -1.23, "RPBE": -1.3, "BEEF-vdW": -1.35, "r²SCAN+rVV10": -1.29}, {"member": "Sn", "rev-vdW-DF2": -1.57, "RPBE": -1.6, "BEEF-vdW": -1.65, "r²SCAN+rVV10": -1.64}, {"member": "Sb", "rev-vdW-DF2": -2.07, "RPBE": -2.09, "BEEF-vdW": -2.11, "r²SCAN+rVV10": -2.22}, {"member": "I", "note": "At 0.0 Å the guest lies 1.4 Å off the site, beside or over the vacancy, rather than in it. The state at 0.0 Å isn't the lowest that was found. A structure with the guest over 2.4 Å from the site lies 0.14 eV lower, in rev-vdW-DF2 on the structures' mesh, and such structures weren't sought for themselves.", "rev-vdW-DF2": -3.95, "RPBE": -4.07, "BEEF-vdW": -4.15, "r²SCAN+rVV10": -4.54}, {"member": "Hf", "RPBE": -0.46, "BEEF-vdW": -0.45, "r²SCAN+rVV10": -0.6}, {"member": "Ta", "rev-vdW-DF2": 0.16, "RPBE": 0.11, "BEEF-vdW": 0.12, "r²SCAN+rVV10": 0.01}, {"member": "W", "rev-vdW-DF2": 0.34, "RPBE": 0.28, "BEEF-vdW": 0.28, "r²SCAN+rVV10": 0.24}, {"member": "Ir", "RPBE": 0.19, "BEEF-vdW": 0.19, "r²SCAN+rVV10": 0.31}, {"member": "Pt", "rev-vdW-DF2": 0.2, "RPBE": 0.01, "BEEF-vdW": -0.02, "r²SCAN+rVV10": 0.15}]}]}